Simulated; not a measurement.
{"material": "amorphous Hf₅₂Si₂₅Zr₂₃ oxide", "family": "amorphous high-κ oxides", "design": {"base": "Hf", "second": "Si", "second_percent": 25, "third": "Zr", "third_percent": 23, "fourth": null, "fourth_percent": 0, "nitrogen": 0}, "nominal_atomic_percent": {"Hf": 17.33, "O": 66.67, "Si": 8.33, "Zr": 7.67}, "method": "One cell of this glass, which learned potentials quenched from the melt and DFT then relaxed. One cell's values scatter about the glass's. Springs kept the hot anions from pairing. So fast a quench leaves more disorder than a real glass has, and the composition may really crystallise or unmix. VASP then calculated the cells in r²SCAN+rVV10 at one k-point, without spin. A cell counts as relaxed if no force is over 0.15 eV/Å. A learned potential proposes how the ions follow a strain or a field, and directions in which it slides are pinned. That can leave one cell's modulus a fifth too high. The moduli are Voigt's averages, an upper bound. Neighbours are counted within 1.32 times the cation's usual distance to its three nearest anions, and their means are over the cations. The mean bond length averages each kind of bond's median. The formation energy is from the elements' crystals and molecules, whose runs had their own cutoff and k-meshes, with no correction. The electrons' responses are plain r²SCAN's. The spectrum is of independent electrons on a finer mesh, with the empty bands raised by HSE06's shift. Tauc's line is fitted where α is 30,000 to 200,000 per cm, and no gap is given where it ends well below the cells' lowest transitions. The index is at 633 nm, from ε∞ in a finite field, with that spectrum's dispersion.", "check_against_measurements": {"summary": "Against measurements on dense films and bulk glasses of oxides and oxynitrides, this method's mean error, and its root-mean-square error in a change, were: density 1% low and 5% (45 cases); Young's modulus 18% low and 21% (29 cases); index 1% high and 3% (34 cases); dielectric constant κ 3% low and 37% (76 cases); Tauc gap 13% low and 23% (31 cases, and 1 with no value). Over amorphous materials of all sorts, they were 1% high and 2% for 50 bond lengths, and 1% high and 13% for 53 coordination numbers. No formation energy or thermal conductivity was compared.", "properties": {"density": {"bar": "met", "least_change_taken_as_resolved": "12%"}, "Young's modulus": {"bar": "missed, with an error in a change of 21% (23% among films), against a bar of 11% and 64% for predicting no change", "least_change_taken_as_resolved": "26%"}, "refractive index": {"bar": "missed, with an error in a change of 4.1% among films, against a bar of 3.5% and 19% for predicting no change", "least_change_taken_as_resolved": "7%"}, "dielectric constant κ": {"bar": "missed, with an error in a change of 37% (45% among films), against a bar of 15% and 90% for predicting no change", "least_change_taken_as_resolved": "57%"}, "Tauc gap": {"bar": "missed, with an error in a change of 23%, against a bar of 9% and 39% for predicting no change", "least_change_taken_as_resolved": "26%"}, "mean bond length": {"bar": "missed, with an error in a change of 2.7% among films, against a bar of 2% and 22% for predicting no change", "least_change_taken_as_resolved": "4%"}, "mean coordination number": {"bar": "missed, with an error in a change of 13% (15% among films), against a bar of 10% and 69% for predicting no change", "least_change_taken_as_resolved": "17%"}}}, "atoms_in_the_cell": {"Hf": 17, "O": 66, "Si": 9, "Zr": 7}, "density_g_per_cm3": 6.527, "youngs_modulus_gpa": 113.335, "mean_coordination": 5.758, "mean_bond_length_angstrom": 2.025, "formation_energy_ev_per_atom": -3.477, "static_dielectric_constant": 13.671, "refractive_index": 1.936, "tauc_gap_ev": 5.428, "bulk_modulus_gpa": 91.72, "shear_modulus_gpa": 43.791, "electronic_dielectric_constant": 3.65, "hse06_gap_between_levels_at_gamma_ev": 5.528, "failures": [], "structure_from_the_learned_potential": {"cubic_cell_side_angstrom": 10.842, "positions_angstrom": {"Hf": [[3.124, 2.791, 2.874], [8.795, 1.015, 7.7], [6.266, 1.133, 3.224], [7.232, 2.808, 0.352], [6.206, 4.932, 2.301], [4.525, 7.57, 0.015], [0.455, 10.36, 10.132], [0.478, 8.927, 2.381], [1.397, 1.22, 5.53], [6.182, 8.38, 2.868], [2.864, 2.012, 10.168], [9.034, 10.519, 4.375], [2.907, 6.108, 2.246], [5.676, 10.619, 10.155], [10.777, 9.397, 6.881], [3.002, 5.145, 9.103], [0.183, 5.533, 3.773]], "O": [[10.77, 3.886, 10.383], [3.962, 2.966, 4.894], [3.998, 0.575, 0.308], [10.666, 6.363, 5.514], [5.445, 6.818, 1.787], [1.607, 9.998, 0.928], [4.2, 4.594, 2.717], [10.122, 7.154, 2.708], [9.772, 2.226, 9.017], [4.384, 3.537, 9.453], [10.255, 8.935, 0.447], [1.243, 5.914, 9.761], [3.372, 0.916, 6.43], [8.102, 5.586, 2.515], [10.298, 1.243, 4.63], [6.367, 2.874, 2.249], [3.087, 8.015, 1.352], [7.106, 0.092, 8.426], [6.801, 7.498, 4.521], [4.479, 6.69, 8.861], [6.872, 2.574, 9.196], [6.126, 4.899, 4.473], [5.312, 2.828, 7.006], [9.7, 10.065, 8.663], [6.587, 4.634, 0.388], [1.576, 7.38, 3.471], [6.336, 8.103, 7.615], [8.963, 2.598, 6.41], [1.278, 9.041, 8.474], [0.845, 1.567, 10.783], [7.935, 8.023, 1.645], [3.022, 5.283, 7.039], [3.554, 5.819, 0.218], [1.034, 2.984, 6.276], [7.293, 10.17, 3.107], [9.434, 7.772, 7.369], [9.822, 10.259, 2.538], [2.092, 0.428, 9.095], [2.055, 4.77, 3.924], [4.666, 1.109, 8.853], [1.7, 1.815, 3.697], [5.732, 0.997, 5.137], [0.009, 0.582, 7.003], [8.087, 5.847, 6.135], [1.972, 3.378, 8.836], [3.854, 8.29, 6.698], [9.885, 3.911, 4.162], [2.029, 9.893, 3.389], [5.428, 6.128, 6.415], [2.753, 3.024, 0.99], [10.46, 9.227, 4.823], [4.514, 9.284, 3.609], [4.31, 9.212, 9.431], [5.308, 9.318, 1.06], [1.866, 9.776, 6.074], [10.036, 5.202, 7.758], [4.275, 1.097, 2.798], [8.546, 10.231, 6.369], [9.077, 2.804, 0.888], [9.646, 6.156, 0.342], [9.567, 0.58, 10.806], [1.006, 5.438, 1.581], [8.067, 1.748, 4.056], [3.841, 6.738, 4.208], [6.873, 0.714, 0.77], [7.3, 9.149, 10.189]], "Si": [[6.725, 6.114, 5.346], [4.95, 7.338, 7.435], [0.247, 5.382, 0.093], [9.554, 6.284, 6.683], [9.305, 2.556, 4.794], [10.213, 2.274, 10.682], [8.915, 6.706, 1.702], [5.376, 2.567, 8.597], [4.613, 1.844, 5.893]], "Zr": [[8.518, 9.993, 0.932], [3.0, 9.991, 7.91], [3.459, 10.176, 1.848], [3.843, 5.015, 5.261], [2.91, 8.537, 4.648], [7.907, 9.034, 8.278], [0.166, 3.526, 7.95]]}}, "structure_relaxed_by_dft": {"cubic_cell_side_angstrom": 10.822, "positions_angstrom": {"Hf": [[3.094, 2.804, 2.864], [8.765, 1.015, 7.709], [6.249, 1.134, 3.186], [7.235, 2.816, 0.337], [6.194, 4.921, 2.289], [4.543, 7.566, 0.016], [0.457, 10.328, 10.114], [0.457, 8.93, 2.417], [1.376, 1.163, 5.486], [6.152, 8.371, 2.878], [2.855, 2.011, 10.145], [8.983, 10.505, 4.376], [2.91, 6.113, 2.233], [5.664, 10.601, 10.137], [10.748, 9.37, 6.874], [3.004, 5.15, 9.095], [0.192, 5.526, 3.754]], "O": [[10.767, 3.875, 10.381], [3.956, 2.954, 4.861], [3.973, 0.567, 0.297], [10.672, 6.364, 5.504], [5.436, 6.805, 1.792], [1.583, 9.992, 0.957], [4.195, 4.592, 2.708], [10.097, 7.155, 2.71], [9.769, 2.211, 9.011], [4.39, 3.541, 9.44], [10.223, 8.909, 0.465], [1.245, 5.924, 9.748], [3.366, 0.902, 6.406], [8.093, 5.571, 2.536], [10.264, 1.239, 4.615], [6.354, 2.878, 2.216], [3.092, 8.02, 1.348], [7.08, 0.08, 8.43], [6.799, 7.475, 4.513], [4.496, 6.674, 8.849], [6.877, 2.568, 9.153], [6.117, 4.874, 4.458], [5.283, 2.833, 6.978], [9.675, 10.044, 8.658], [6.611, 4.651, 0.372], [1.571, 7.364, 3.469], [6.318, 8.108, 7.571], [8.952, 2.586, 6.408], [1.267, 9.028, 8.472], [0.861, 1.555, 10.778], [7.905, 8.006, 1.652], [3.025, 5.297, 7.026], [3.559, 5.824, 0.217], [1.072, 2.936, 6.249], [7.261, 10.145, 3.104], [9.422, 7.743, 7.359], [9.776, 10.261, 2.541], [2.071, 0.441, 9.059], [2.059, 4.754, 3.903], [4.658, 1.11, 8.83], [1.683, 1.788, 3.664], [5.721, 0.984, 5.11], [10.804, 0.574, 6.982], [8.095, 5.811, 6.117], [1.979, 3.384, 8.819], [3.832, 8.263, 6.691], [9.868, 3.912, 4.165], [2.015, 9.883, 3.417], [5.432, 6.101, 6.405], [2.753, 3.049, 0.973], [10.436, 9.222, 4.802], [4.495, 9.276, 3.612], [4.297, 9.196, 9.413], [5.3, 9.311, 1.072], [1.847, 9.758, 6.076], [10.039, 5.167, 7.742], [4.262, 1.113, 2.773], [8.525, 10.2, 6.376], [9.072, 2.796, 0.914], [9.619, 6.139, 0.347], [9.552, 0.574, 10.791], [1.004, 5.441, 1.583], [8.035, 1.752, 4.042], [3.848, 6.728, 4.19], [6.852, 0.722, 0.768], [7.257, 9.107, 10.174]], "Si": [[6.728, 6.085, 5.335], [4.944, 7.315, 7.414], [0.246, 5.378, 0.092], [9.558, 6.256, 6.671], [9.276, 2.555, 4.785], [10.21, 2.267, 10.679], [8.889, 6.695, 1.707], [5.369, 2.571, 8.569], [4.6, 1.834, 5.865]], "Zr": [[8.496, 9.964, 0.933], [3.0, 9.983, 7.895], [3.434, 10.165, 1.854], [3.849, 5.002, 5.247], [2.905, 8.513, 4.654], [7.894, 9.003, 8.262], [0.184, 3.481, 7.909]]}}, "run_times": ["melt and quench on the learned potential PET-MAD-S 1.6 (with VASP's single points, to correct its pressure), 6 runs (99 to 102 atoms): 7,285 to 7,891 s each on 4 vCPUs (AMD EPYC).", "r²SCAN+rVV10 relaxation in VASP, 6 runs (99 to 102 atoms): 333 to 674 s each on 16 vCPUs (AMD EPYC).", "r²SCAN response to a field in VASP, 4 runs (99 to 102 atoms): 1,675 to 2,453 s each on 16 vCPUs (AMD EPYC).", "r²SCAN+rVV10 force constants in VASP, 4 runs (99 to 102 atoms): 459 to 985 s each on 16 vCPUs (AMD EPYC, Intel Xeon).", "r²SCAN+rVV10 elastic constants in VASP, 6 runs (99 to 102 atoms): 785 to 1,317 s each on 16 vCPUs (AMD EPYC, Intel Xeon).", "HSE06 levels in VASP, 4 runs (99 to 102 atoms): 171 to 337 s each on 16 vCPUs (AMD EPYC, Intel Xeon).", "r²SCAN optical spectrum in VASP, 4 runs (99 to 102 atoms): 677 to 1,122 s each on 16 vCPUs (AMD EPYC, Intel Xeon)."]}